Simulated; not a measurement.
{"formula": "SrCrO3", "space_group": "P4/mbm", "property": "magnetocrystalline anisotropy and orbital moments", "method": {"name": "r²SCAN with spin–orbit coupling, in the projected form, by second variation, without the spins' canting", "program": "dft", "known_error": "Our tests hardly cover such a crystal, and so don't give its error. r²SCAN has no unique form for spins that can tilt. On 60 random magnets with small cells, in the DFT code but with older PAW data and coarser k-meshes, the spin–orbit part in its multicollinear form, which we trust less, differed from the projected form's by a median of 21%, and had the other sign for 6."}, "notes": ["Spin–orbit coupling is added to the collinear state by second variation. In r²SCAN the spin moments within atomic spheres are Cr ±1.56 μB. This calculation leaves out the U, so its moments and gap differ from the ground state's. Without spin–orbit coupling, and on a rough k-mesh, the gap is about 0.3 eV.", "The anisotropy is for 0 K, and includes the dipolar energy. We haven't tested the orbital moments against measurements.", "An element's sites are numbered as they come in the structure.", "The remaining notes are on the crystal's structure and ground state.", "r²SCAN+U can choose the wrong magnetic order, or give one to a crystal that really has none."], "caution": "Some of these results are doubtful; see the notes after them.", "structure": {"cell": {"a": 5.439, "c": 3.775}, "sites": [["Sr", "2a", 0, 0, 0], ["Cr", "2c", 0, 0.5, 0.5], ["O", "2d", 0, 0.5, 0], ["O", "4h", 0.2437, 0.7437, 0.5]], "relaxed_in": "r²SCAN+U (U = 1 eV on Cr)", "starting_structure": "a calculated one from the Open Quantum Materials Database"}, "values": {"anisotropy_constant_MJ_per_m3": 0.2, "anisotropy_energy_meV_per_magnetic_atom": 0.069, "easy_axis": "c", "direction_is_clear_of_the_known_error": null, "orbital_moments_μB": {"spins along c": {"Cr": -0.033, "O2": 0.0}, "spins along b": {"Cr": -0.023, "O2": 0.002}}}, "ground_state": {"method": "r²SCAN+U", "program": "dft", "energy_above_hull_meV_per_atom": 31, "magnetic_order": "antiferromagnetic"}, "notes_on_the_results": {"notes": ["In the calculated order, spins are opposed in all of the Cr–Cr pairs at 3.77 Å and in all at 3.85 Å. The real crystal's pattern can be another.", "These values may be far off, even in sign, since it is an insulator whose Cr has 2 of one spin's d orbitals, and none of the other's, over 80% full.", "The easiest direction comes out as c. Spins along b cost 0.069 meV per magnetic atom more, and along a, the hardest, 0.069. The barrier between the first two is K = 0.198 MJ/m³, to within about 0.001 from the k-points and their smearing. In our tests on insulators semilocal functionals have missed by as much as this K, so which direction is easiest is in some doubt.", "In meV per magnetic atom, the energy along b less that along c is made of +0.069 from spin–orbit coupling in second variation and +0.000 from the dipolar fields between the atoms (without a sample's shape). Half the change in each element's spin–orbit energy is Sr −0.004, Cr +0.077, O −0.003. That splits what two elements cause together equally between them, and would add up to the first part if second order were exact.", "Orbital moments are means over a site's atoms, projected on orthogonalised (Löwdin) atomic orbitals, in second variation, and positive where parallel to the atom's spin.", "The dipolar part is summed over the spin density of the run without spin–orbit coupling. It leaves out each atom's field on itself, taking an atom to be all the points that lie nearest to it. With touching spheres as the atoms, it would be −0.001 meV per magnetic atom, in place of +0.000.", "In its projected form, r²SCAN sees the spin density only along the direction that is being tested, so a tilt of the spins away from that direction has no exchange field. Symmetry lets the spins cant when they lie along some of these directions. The projected form leaves out the energy of that canting, which can exceed the whole anisotropy, and reverse its sign. Second variation in the multicollinear form, which includes canting but can also give an ion a false anisotropy, above all one of spin ½, would make the whole energy along b less that along c +0.010 meV per magnetic atom, in place of +0.069.", "The finest k-mesh has 512 points, with a smearing of 0.05 eV. The directions are compared by their free energies at that smearing. The PAW data and the cutoff, of 594 eV, are the defaults of the DFT code.", "The remaining notes are on the crystal's structure and ground state.", "The crystal's structure is within 0.1 Å of space group Pm-3m.", "The crystal's relaxation began in space group Pnma with 20 atoms in the primitive cell, and ended within 0.03 Å of the higher symmetry of space group P4/mbm.", "In our tests on oxides of tetravalent or pentavalent Cr, so narrow a gap in r²SCAN with a U was typically a quarter of HSE06's. So it may be several times too narrow, though the only one that we could set against measurement was too wide."]}, "run_times": {"this_property": ["r²SCAN single point (20 atoms, 64 k-points, spin-polarised): 26 s on 4 vCPUs (Intel Xeon).", "NumPy and SciPy, dipolar sum over the spin density: 12 s on 4 vCPUs (Intel Xeon).", "r²SCAN single point with force-theorem magnetic anisotropy, continued from the converged state, 3 runs (20 atoms, 64 k-points, spin-polarised): from 1.8 min to 6.1 min (512-point k-mesh for the non-self-consistent bands) on 4 vCPUs (Intel Xeon), summing to 13 min.", "Together these used 55 vCPU-minutes."]}}